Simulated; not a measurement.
{"formula": "NdOsSi3", "space_group": "I4mm", "property": "Mössbauer parameters", "of": {"nucleus": "189Os"}, "method": {"name": "r²SCAN", "program": "our DFT code", "known_error": "These runs use's own PAW data, which differ from the ground state's."}, "notes": ["The parameters are for atoms at rest. Velocities are for the γ ray of 36.2 keV. The coupling is eQVzz, for the ground level's tabulated quadrupole moment Q of +860 mb (Stone, IAEA, INDC(NDS)-0833, 2021).", "The isomer shift is against a source of ¹⁸⁹Ir, from the density at the nucleus by a straight line that is fitted to the measured shifts of 5 sites. So few sites, none of them in an alloy, make the known error itself unsure, and three of them are complex ions, which we calculated in salts of our own choice. We haven't compared this nucleus's calculated couplings with measured ones. Any hyperfine field from the 4f moments of Nd is left out.", "Spin–orbit coupling is left out, which can move the gradients at and beside Os. In our tests it moved some heavy elements' by next to nothing, and Bi's in Bi₂Se₃ by over half.", "The remaining notes are on the crystal's structure and ground state.", "Nd is calculated as trivalent, with its 4f electrons held in the core, so their moment and levels are left out. Its PAW file is pslibrary's, regenerated with an added f projector that was set by agreement with VASP.", "The ground state's values with spin–orbit coupling are our DFT code's without it, plus the changes that VASP finds in r²SCAN, since our DFT code can't add it with our PAW files that hold 4f electrons in the core."], "values": {"sites": {"Os": {"isomer_shift_mm_per_s": -0.53, "quadrupole_coupling_mm_per_s": -4.37, "Vzz_1e21_V_per_m2": -6.14, "asymmetry": 0, "Vzz_axis": "along c (towards a neighbouring Si)"}}}, "structure": {"cell": {"a": 4.241, "c": 9.942}, "sites": [["Nd", "2a", 0, 0, 0], ["Os", "2a", 0, 0, 0.3434], ["Si", "2a", 0, 0, 0.5786], ["Si", "4b", 0, 0.5, 0.2376]], "relaxed_in": "r²SCAN", "starting_structure": "a calculated one from the Materials Project"}, "ground_state": {"method": "r²SCAN", "program": "our DFT code", "energy_above_hull_meV_per_atom": 17, "magnetic_order_without_4f_moments": "none"}, "notes_on_the_results": {"notes": ["By Löwdin's projections in our DFT code, Os's d orbitals hold 7.33 electrons, and dxy + dx²−y² − (dxz + dyz)/2 − dz² is −0.03, with z along the axis of Vzz. These counts move charge from anions to cations, so they compare only between sites with like neighbours, and to about 0.03 electron. A positive imbalance makes Vzz more positive, but uneven p orbitals, which aren't counted, often outweigh it."]}, "run_times": {"this_property": ["Our DFT code, r²SCAN single point with electric field gradients (5 atoms, 4,500 k-points): 68 s on 4 vCPUs (Intel Xeon).", "Our DFT code, r²SCAN single point with electric field gradients on a coarser k-mesh as a check (5 atoms, 2,025 k-points): 30 s on 4 vCPUs (Intel Xeon).", "Our DFT code, r²SCAN single point (5 atoms, 972 k-points): 14 s on 4 vCPUs (AMD EPYC).", "Together these used 7.5 vCPU-minutes."]}}